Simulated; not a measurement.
{"formula": "Pd2S3", "space_group": "Pmmn", "property": "orbital make-up of the electronic states", "method": {"name": "r²SCAN+rVV10, with Löwdin's projections of the states", "program": "our DFT code", "known_error": "In our tests on 61 crystals, our DFT code and VASP agreed within 0.05 eV on a centre and 1 point on a share nine times in ten, but another choice of orbitals often changes a share by 10 to 60% of itself, and typically moves a centre by 0.1 eV, or by 0.3 for an early metal's d and 0.7 for a metal's p."}, "notes": ["Our DFT code projects the states on free atoms' orbitals, made orthogonal by Löwdin's method, and our own script averages over energy, so counts and shares are approximate.", "A shell's centre is the mean energy of the middle 80% of its filled states, over all its element's atoms, and its marks are the means around their 10% and 90% points. Its count includes its share of the bonds, so a formally empty shell has one too.", "Energies are from the valence-band top, and states are counted down to −12 eV, or −17 for S 3p. A shell may have gaps between its marks, so its centre is a mean and needn't be a level. Weight in a distant band can pull a mark far out, and the centre too.", "The shares of the highest filled and the lowest empty state are means over any states that are degenerate with them. Those within 0.3 eV can differ, since a flatter band nearby can outweigh that state.", "The rest of the states lies in shells that aren't named, such as most elements' outer s, or in no orbital, as between the atoms. Most metals' empty p shells aren't projected on, so their neighbours' counts and shares take in part of that weight."], "caution": "The crystal's structure or ground state is in some doubt; see the notes after the results.", "structure": {"origin_choice": 2, "cell": {"a": 5.713, "b": 5.791, "c": 6.409}, "sites": [["Pd", "4c", 0, 0, 0], ["S", "2a", 0.25, 0.25, 0.2001], ["S", "4e", 0.25, 0.0701, 0.7194]], "relaxed_in": "r²SCAN+rVV10", "starting_structure": "a calculated one from the Open Quantum Materials Database"}, "values": {"filled_shells": {"Pd 4d": {"electrons_per_atom": 8.9, "centre_eV": -3.48, "lower_mark_eV": -6.0, "upper_mark_eV": -1.5}, "S 3p": {"electrons_per_atom": 4.3, "centre_eV": -4.44, "lower_mark_eV": -7.4, "upper_mark_eV": -1.5}}, "shares_within_0.3_eV_of_the_valence_band_top_percent": {"Pd 4d": 61, "S 3p": 30, "the rest": 9}, "shares_within_0.3_eV_of_the_conduction_band_bottom_percent": {"S 3p": 51, "Pd 4d": 38, "the rest": 10}, "shares_of_the_highest_filled_state_percent": {"Pd 4d": 61, "S 3p": 29, "the rest": 10}, "shares_of_the_lowest_empty_state_percent": {"S 3p": 49, "Pd 4d": 42, "the rest": 9}}, "ground_state": {"method": "r²SCAN+rVV10", "program": "our DFT code", "energy_above_hull_meV_per_atom": 85, "magnetic_order": "none"}, "notes_on_the_results": {"notes": ["The remaining notes are on the crystal's structure and ground state.", "In r²SCAN+rVV10, a gap as narrow as this crystal's is often half the real one, or less."]}, "run_times": {"this_property": ["Our DFT code, r²SCAN+rVV10 single point with density of states (10 atoms, 5×5×5 k-mesh, 900-point k-mesh for the density of states): 15 s on 16 vCPUs (AMD EPYC)."]}}